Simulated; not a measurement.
{"formula": "Sc2MnZn6", "space_group": "P-3m1", "property": "orbital make-up of the electronic states", "method": {"name": "r²SCAN, with Löwdin's projections of the states", "program": "our DFT code", "known_error": "In our tests on 61 crystals, our DFT code and VASP agreed within 0.05 eV on a centre and 1 point on a share nine times in ten, but another choice of orbitals often changes a share by 10 to 60% of itself, and typically moves a centre by 0.1 eV, or by 0.3 for an early metal's d and 0.7 for a metal's p."}, "notes": ["Our DFT code projects the states on free atoms' orbitals, made orthogonal by Löwdin's method, and our own script averages over energy, so counts and shares are approximate.", "A shell's centre is the mean energy of the middle 80% of its filled states, over all its element's atoms, and its marks are the means around their 10% and 90% points. Its count includes its share of the bonds, so a formally empty shell has one too.", "In our tests against measurement (in arXiv:1505.05245 and arXiv:2007.11150), r²SCAN put the d states of Zn and Cd 1.6 to 3.2 eV too high.", "Energies are from the Fermi level, and states are counted down to −12 eV, or −17 for Sc 3d and Zn 3d. A shell may have gaps between its marks, so its centre is a mean and needn't be a level. Weight in a distant band can pull a mark far out, and the centre too.", "Densities of states are of both spins, and are converged to about 5%, except beside narrow peaks and in dips. Those at the Fermi level are averaged over about 0.1 eV, so beside a steep edge they take in its tail.", "The rest of the states lies in shells that aren't named, such as most elements' outer s, or in no orbital, as between the atoms. Most metals' empty p shells aren't projected on, so their neighbours' counts and shares take in part of that weight.", "The d shell of Sc is wide enough to take in part of the neighbours' states, so its weight in the filled states and at the Fermi level can be too high.", "The remaining notes are on the crystal's structure and ground state.", "r²SCAN can give a metal moments that are too large, or that the real one lacks, and can choose the wrong order."], "values": {"filled_shells": {"Sc 3d": {"electrons_per_atom": 2.1, "centre_eV": -1.51, "lower_mark_eV": -5.2, "upper_mark_eV": -0.2}, "Mn 3d": {"electrons_per_atom": 5.7, "centre_eV": -2.95, "lower_mark_eV": -4.1, "upper_mark_eV": -1.0}, "Zn 3d": {"electrons_per_atom": 10.0, "centre_eV": -7.52, "lower_mark_eV": -8.0, "upper_mark_eV": -7.0}}, "states_at_the_fermi_level_per_eV_per_atom": 0.61, "mean_states_per_eV_per_atom_in_ranges_from_the_fermi_level": {"−1.5 to 0 eV": 0.51, "−0.3 to 0 eV": 0.6, "0 to 0.3 eV": 0.58, "0 to 1.5 eV": 0.54}, "shares_at_the_fermi_level_percent": {"Sc 3d": 46, "Mn 3d": 13, "Zn 3d": 1, "the rest": 39}, "states_at_the_fermi_level_per_eV_per_atom_of_its_element": {"Sc 3d": 1.27, "Mn 3d": 0.73, "Zn 3d": 0.012}}, "structure": {"cell": {"a": 5.431, "c": 5.746}, "sites": [["Sc", "2d", "1/3", "2/3", 0.1293], ["Mn", "1a", 0, 0, 0], ["Zn", "6i", 0.1769, 0.8231, 0.6674]], "relaxed_in": "r²SCAN", "starting_structure": "a calculated one from the Alexandria database"}, "ground_state": {"method": "r²SCAN", "program": "our DFT code", "energy_above_hull_meV_per_atom": 67, "magnetic_order": "antiferromagnetic"}, "notes_on_the_results": {"notes": ["Within 1.5 eV of the Fermi level the density of states, per eV and atom and averaged over about 0.1 eV, is highest (0.78) at +0.85 eV. It stays above half of that from +0.58 to +1.03 eV. Within 1.5 eV of the Fermi level it is lowest (0.35) at +0.50 eV."]}, "run_times": {"this_property": ["Our DFT code, r²SCAN single point with density of states (18 atoms, 192 k-points, 1,176-point k-mesh for the density of states, spin-polarised): 48 s on 16 vCPUs (Intel Xeon)."]}}